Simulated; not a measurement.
{"fragment": "H", "formula": "H", "covered_by": "Si*, 15 in the cell, or 12.1 a nm²", "face": "tetragonal WSi₂(112)", "about": "Part of a network of reactions for the thermal atomic layer deposition of WSi2 on itself. The slab was cut from the crystal at rev-vdW-DF2's lattice (a = 3.226, c = 7.858 Å), and is 8.4 Å thick, with its lowest 57% of atoms held and Si outermost. In rev-vdW-DF2 it had the lowest surface energy of 19 endings of 9 low-index faces that aren't polar, each in its smallest cell, at chemical potentials midway between those of the film's equilibria with its two neighbouring solids. In rev-vdW-DF2's tests of this slab with Cl, CO and an adatom, a finer k-mesh than the energies' moved an energy of adsorption by up to 0.005 eV (0.3%), a wider cell (where the site was the same) by 0.04 eV (2.4%), and more held layers by 0.09 eV (5.5%), where the percentages are of those energies' mean size. Its outer atoms shift off their symmetric places, in patterns that lie within 0.02 eV a cell of one another. The film is taken to be this form of the crystal, though it may grow in another, or be amorphous.", "method": "Plane-wave PAW DFT in our DFT code. rev-vdW-DF2 made the structures and vibrations, from starts that learned potentials proposed, and r²SCAN+rVV10, optB88-vdW and RPBE are single points on those structures. optB88-vdW is close kin to rev-vdW-DF2, so their agreement shows little. RPBE has no dispersion, so it binds large fragments too weakly, to the slab and to each other. A star marks what is adsorbed. Energies are electronic, with no zero-point energy unless they say so. PET-MAD ran with D3 dispersion. The slab is W24Si60, with its lowest 48 atoms held, in a cell of 1.24 nm² by 25 Å, with a dipole correction. Its k-mesh is 2×2 shifted for structures and 3×3 for energies, which are extrapolated from a Gaussian smearing of 0.2 eV. Each energy had a search for lower electronic states. rev-vdW-DF2's also tested for a magnet, and the other methods have spin only where it found one. In a bond or a structure the slab's atoms are marked (s) and the layer's (l), and z is from the slab's highest atom under the layer alone. Atoms count as bonded within 1.22 times the sum of their covalent radii plus 0.1 Å, and hollows of different stacking aren't told apart. Wavenumbers are with the slab held still, so by the reduced mass the stretch of a bond to one of its atoms is too low, by up to about half where that atom is much the lighter. The layer is held still too, so the stretch of a heavy atom's bond to one of its light atoms can be several times too low. The layer serves as the surface. Its atoms stay near their places in the lowest arrangement found in which all touch the slab, and none of the slab's moves by over about 1.8 Å. Each energy is taken against that layer alone. Whatever the equation names is added to the whole layer. Whether such a layer would form, or last at a process's temperature, isn't tested here.", "the_layer_alone_in_rev-vdW-DF2": {"copies_by_their_bonds": {"Si to 1 Si": 9, "Si to 3 Si and 1 W": 6}, "contacts_of_bonding_length_between_copies": {"Si–Si": 30}}, "known_errors": ["Against 9 binding energies of H, O and small molecules on Ru, Rh and Ir, derived from measurements, the mean absolute error was 0.33 eV (29% of the mean size) in rev-vdW-DF2, 0.49 (43%) in r²SCAN+rVV10, 0.33 (29%) in optB88-vdW and 0.29 (25%) in RPBE. In rev-vdW-DF2, all of them were too strong. RPBE's error is mostly that of NH₃ and two alkanes, which it binds too weakly or not at all. In rev-vdW-DF2, 7 differences between them of over 0.2 eV (0.61 on average) were 25% off, and 100% had the right sign. So rev-vdW-DF2 missed our pass mark (0.2 eV and 25%, with differences under 50% off and 85% right in sign). Trends between faces are barely tested. No measured case had a halogen, a precursor or a large ligand, or was on Mo or a compound.", "That check is of clean faces. Among spectators only two values were checked, water's binding among O on Ru and CO's barrier to burning among O on Rh (with 0.44 of a layer, against the measured 0.5), and the mean absolute error was 0.18 eV (20% of the mean size) in rev-vdW-DF2, 0.33 (37%) in r²SCAN+rVV10, 0.18 (21%) in optB88-vdW and 0.27 (30%) in RPBE. These are too few for a pass.", "A lower arrangement may exist. A fragment that is no step's reactant has seldom had such a start.", "Of 161 random states and tops on covered faces, a search twice as long from another seed found one lower by over 0.1 eV for 29 (18%), by 1.12 eV at most, and only a higher one for 25. It found one for 1 of the 2 that had none.", "In 14 random cases with no spin in the narrower cells, VASP's r²SCAN+rVV10 gave the saddles' heights over their two ends within 0.008 eV of this program's on average (1.0% of their mean size), and 0.04 eV at worst."], "search": "The learned potential PET-MAD relaxed 32 starts. Another learned potential relaxed the lowest again, with more starts. DFT relaxed 2 of the proposed structures.", "reaction": "0.5 H2(g) → H*", "its_energy_eV": {"covered": {"rev-vdW-DF2": -0.26, "r²SCAN+rVV10": -0.42, "optB88-vdW": -0.28, "RPBE": -0.18, "range": "0.24 eV, 84% of their mean size (0.16 eV without RPBE)", "signs": "agree"}, "clean": {"rev-vdW-DF2": -0.57, "r²SCAN+rVV10": -0.68, "optB88-vdW": -0.58, "RPBE": -0.52}}, "rise_from_the_clean_face_eV": {"rev-vdW-DF2": 0.31, "r²SCAN+rVV10": 0.27, "optB88-vdW": 0.3, "RPBE": 0.35, "range": "0.08 eV, 26% of their mean size (0.04 eV without RPBE)", "signs": "agree"}, "in_rev-vdW-DF2": {"bonded": "H to 1 Si", "bonded_on_the_clean_face": "H to 1 Si", "bonds_to_the_slab_Å": {"H1–Si(l)": [1.5]}, "bader_charge_e": -0.6, "work_function_eV": {"the_layer_alone": 5.06, "with_it": 4.85}, "wavenumbers_cm-1": "486 499 2080", "structure_Å": "H1 0.00 0.00 3.39; Si(l) 0.56 -0.43 2.07"}, "doubts": ["Some of these results are doubtful; see the notes after them."], "notes_on_the_results": {"doubts": ["H* moves distant atoms of the slab or the layer by up to 0.41 Å, so its energy may include a change of the face itself."]}, "run_times": ["a search for a fragment's layers with the learned potential PET-MAD (113 atoms): 3,032 s on 16 vCPUs (AMD EPYC).", "anneals by molecular dynamics, and relaxations with a learned potential, and not DFT (99 atoms): 115 s on one shared H100.", "relaxations with a learned potential, and not DFT, 2 runs (99 to 100 atoms): 2 to 7 s each on one shared H100.", "rev-vdW-DF2 relaxation of a slab in our DFT code, 7 runs (99 to 100 atoms): 65 to 294 s each on 16 vCPUs (AMD EPYC, Intel Xeon).", "rev-vdW-DF2 single point on a slab in our DFT code, with a search for lower electronic states, 3 runs (99 to 100 atoms): 16 to 204 s each on 16 vCPUs (AMD EPYC).", "a search for a fragment's poses with the learned potential PET-MAD (100 atoms): 84 s on 16 vCPUs (AMD EPYC).", "r²SCAN+rVV10 single point on a slab in our DFT code, with a search for lower electronic states, 2 runs (99 to 100 atoms): 166 to 246 s each on 16 vCPUs (AMD EPYC, Intel Xeon).", "optB88-vdW single point on a slab in our DFT code, with a search for lower electronic states, 2 runs (99 to 100 atoms): 44 to 54 s each on 16 vCPUs (AMD EPYC).", "RPBE single point on a slab in our DFT code, with a search for lower electronic states, 2 runs (99 to 100 atoms): 24 to 29 s each on 16 vCPUs (AMD EPYC).", "rev-vdW-DF2 force constants of an adsorbate by finite differences in our DFT code (100 atoms): 89 s on 16 vCPUs (AMD EPYC)."]}